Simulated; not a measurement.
{"material": "amorphous SiO₂/largely crystalline HfO₂ with an oxide layer of 75% Sr and 25% Nd", "family": "dipole layers between amorphous silica and largely crystalline hafnia", "design": {"dopant": "Nd", "codopant": "Sr", "share": 75}, "added_cations_1e14_per_cm2": {"Nd": 1.81, "Sr": 5.44}, "method": "Learned potentials made this structure. NEP89 quenched the two films, and PET-MAD relaxed them, and then, with every mass set to 25 u, melted the middle of the stack at 5000 K, held it at 3200 K for 4.5 ps, cooled it to 1400 K in 9 ps and then to 100 K, and relaxed it. r²SCAN in our DFT code at 500 eV (PAW, Γ point, dipole correction) then relaxed it for up to 12 steps, towards 0.12 eV/Å. Atoms tagged 0 stayed where the potentials put them, and those tagged 2 moved as one body. The undoped stacks' and crystalline oxides' values were calculated beforehand in our DFT code, with the same PAW files. A threshold shift is the vacuum step of a blank, which is the same stack with a layer of HfO₂, less this stack's. The learned potential is poor for open 4f shells, so it melted La in place of Nd, and only the DFT relaxation tells the two apart. There Nd is trivalent, with its 4f electrons held in the core, so their levels are left out of the gap.", "check_against_measurements": "This method missed its check: for six elements, differences between mean shifts were 0.32 V off, where 0.25 was allowed and predicting no change gives 0.44. That supports a large change's direction, and not its size. The other quantities are unchecked. No measured shift was compared for Nd. Measured with Sr alone, in other stacks: the most negative of five caps of unknown dose (Kirsch et al., Applied Physics Letters, 2008), whose shifts were 0.25 to 0.6 V in size (Sivasubramani et al., VLSI Symposium 2007).", "limits": "There is no silicon channel, gate metal or fixed charge, and the layer was put at the interface by hand. The potentials have no explicit long-range electrostatics. PET-MAD's energies favour large dipoles more than r²SCAN's do, so it probably exaggerates differences between layers. The slab's free faces can set its gap. The melt's height is fixed by an assumed volume for each oxide, which the added thickness mostly repeats.", "note": "This is one small glass. Its step scatters from glass to glass by 0.6 to 1.2 V, depending on the layer, so only the mean of many is a prediction. A state's shares are as our DFT code divides it among the atoms, and another division would give other shares.", "caution": "Some of these results are doubtful; see the notes after them.", "zero_of_the_shifts": "The blank only adds HfO₂ to HfO₂, which should shift nothing, yet its vacuum step lies 0.26 ± 0.05 V from that of the stack with no layer, for an unknown cause. So the zero of these shifts is unsure by about that much, and those from the blank were mostly more negative than the measured ones.", "threshold_shift_of_all_cells_V": {"mean": -0.955, "standard_error": 0.083, "cells": 128, "mean_from_the_stack_with_no_layer": -0.69}, "r2SCAN": {"vacuum_step_hafnia_less_silica_eV": -0.749, "slab_gap_eV": 3.592, "highest_filled_state_shares": {"O": 0.94, "Si": 0.01, "Hf": 0.01, "Nd": 0.04, "Sr": 0.01}, "lowest_empty_state_shares": {"O": 0.41, "Si": 0.0, "Hf": 0.59, "Nd": 0.0, "Sr": 0.0}, "threshold_shift_V": -0.639, "largest_force_left_eV_per_angstrom": 0.11, "dopants": {"Nd": {"effective_coordination_number": 5.64, "oxygen_bond_angstrom": 2.416, "share_of_its_oxygens_on_Si": 0.55, "share_of_its_oxygens_on_Hf": 0.55}, "Sr": {"effective_coordination_number": 5.24, "oxygen_bond_angstrom": 2.552, "share_of_its_oxygens_on_Si": 0.62, "share_of_its_oxygens_on_Hf": 0.48}}, "Si_O_Si_bridges": 40, "oxygens_on_one_Si": 16, "O_O_bonds": 0}, "structure_from_the_learned_potentials": {"cell_angstrom": [10.5, 10.5, 29.0], "elements": "O O O Si O O Si Si O O O O O O Si O O Si Si O O O Si O O Si Si Si Si O O O Si Si O O O O O O O O O Si O Si O O O O O O Si Si Si O Si O Si O Si O O Si O Si Si O O O O O O O Hf O O O Hf O O O Hf O O O O Hf Hf Hf O Hf Hf Hf O Hf Hf O Hf O Hf Hf O O O Hf Hf O O O O O Hf O O O Hf O O O Hf Hf O Hf O Hf Hf O O O O O O O O O Hf O O O O O O O O O Nd Sr Sr O O Sr O O Sr O O O Sr Nd Sr", "tags": "00101011101100111000011000001111010101111000110011001100011111110000110021212221121112122211212111211121221221111212221222212111111222112222121211111111111111111", "positions_angstrom": [[1.993, 1.491, 8.822], [4.124, 2.274, 7.425], [8.268, 2.469, 12.29], [9.264, 4.665, 5.901], [7.633, 1.282, 9.948], [5.684, 2.677, 5.394], [4.673, 9.347, 9.391], [1.387, 1.29, 14.6], [6.274, 3.576, 10.926], [8.797, 4.752, 7.456], [6.592, 4.815, 8.77], [9.62, 7.657, 15.118], [2.145, 7.383, 7.885], [10.11, 0.345, 8.578], [3.504, 1.466, 10.937], [1.456, 8.216, 16.285], [2.141, 0.979, 11.587], [0.971, 0.713, 7.815], [4.201, 2.12, 5.819], [4.209, 0.537, 5.457], [8.827, 8.846, 5.911], [4.986, 3.49, 14.283], [8.579, 0.154, 9.191], [0.707, 1.694, 6.532], [6.186, 9.282, 5.89], [2.077, 8.446, 6.653], [9.853, 7.606, 6.22], [4.667, 9.713, 6.278], [3.809, 2.845, 13.392], [6.186, 6.19, 11.16], [9.873, 8.152, 12.486], [3.574, 2.816, 9.904], [0.854, 7.152, 8.85], [9.526, 8.318, 10.894], [7.365, 2.613, 7.524], [4.467, 1.913, 12.209], [4.688, 10.034, 7.867], [3.599, 8.141, 9.723], [8.932, 5.658, 13.156], [8.919, 9.808, 10.574], [3.176, 6.914, 11.919], [10.065, 7.369, 7.847], [2.804, 2.816, 5.246], [7.881, 3.848, 8.442], [4.318, 0.113, 10.356], [7.712, 0.964, 15.997], [1.689, 9.894, 7.257], [1.978, 3.761, 7.523], [0.389, 8.183, 10.04], [4.226, 5.42, 9.845], [3.549, 8.567, 5.977], [7.71, 10.076, 7.914], [3.207, 6.627, 10.357], [9.803, 6.911, 13.627], [2.926, 2.761, 8.392], [8.186, 3.61, 5.228], [1.425, 3.113, 6.138], [8.317, 7.353, 10.462], [6.776, 7.718, 10.986], [6.085, 8.61, 9.761], [5.769, 4.97, 10.165], [8.542, 2.338, 16.414], [2.974, 1.683, 14.38], [7.676, 2.685, 10.84], [9.304, 6.249, 5.484], [7.235, 2.443, 5.902], [7.643, 9.903, 6.303], [7.726, 0.898, 5.612], [8.668, 3.536, 9.815], [2.941, 6.129, 16.024], [0.268, 4.088, 5.567], [0.856, 7.983, 5.669], [8.307, 4.879, 23.72], [1.728, 8.704, 19.448], [1.763, 3.126, 23.344], [1.006, 1.082, 16.215], [8.305, 1.38, 23.715], [0.292, 10.127, 21.958], [9.678, 8.376, 22.245], [1.701, 0.965, 19.654], [8.738, 10.41, 15.256], [0.29, 3.128, 21.956], [3.43, 8.144, 16.553], [3.122, 3.002, 18.74], [7.24, 4.482, 18.931], [3.014, 10.134, 21.76], [9.776, 8.32, 20.158], [1.764, 10.127, 23.346], [1.764, 6.626, 23.339], [7.014, 6.627, 23.347], [1.614, 4.231, 16.637], [1.518, 3.102, 19.763], [4.43, 8.379, 22.242], [0.138, 10.078, 19.537], [3.058, 8.379, 23.712], [3.286, 10.123, 19.539], [5.438, 6.788, 19.608], [4.019, 8.473, 14.795], [7.01, 3.126, 23.344], [4.264, 6.708, 18.013], [5.385, 3.098, 19.285], [8.61, 3.18, 19.595], [0.615, 1.378, 23.772], [4.999, 3.694, 17.415], [3.058, 4.876, 23.71], [9.678, 1.377, 22.244], [10.458, 9.565, 15.872], [5.867, 8.381, 23.772], [5.54, 3.126, 21.954], [10.429, 3.023, 18.471], [6.763, 1.462, 14.766], [6.962, 7.537, 18.754], [10.478, 3.003, 16.394], [3.016, 6.629, 21.756], [4.75, 4.868, 20.098], [5.542, 6.629, 21.958], [4.425, 1.376, 22.244], [0.617, 4.88, 23.77], [4.62, 8.545, 20.137], [8.266, 10.128, 21.761], [7.013, 10.127, 23.344], [9.676, 4.878, 22.245], [8.308, 8.377, 23.718], [3.31, 4.839, 17.677], [0.617, 8.374, 23.771], [0.515, 6.657, 19.619], [0.84, 6.134, 15.952], [2.826, 4.0, 12.928], [6.686, 5.614, 15.421], [7.036, 1.99, 19.459], [4.549, 1.221, 20.058], [8.264, 6.627, 21.762], [0.292, 6.627, 21.95], [5.866, 4.877, 23.769], [3.771, 9.881, 17.622], [0.82, 6.282, 13.903], [4.429, 4.877, 22.24], [5.864, 1.377, 23.771], [3.011, 3.123, 21.757], [3.056, 1.379, 23.72], [9.879, 4.923, 20.178], [8.262, 3.131, 21.76], [10.401, 6.578, 17.789], [5.544, 10.128, 21.951], [9.905, 9.894, 17.752], [1.95, 5.195, 19.292], [7.427, 3.872, 14.289], [2.759, 9.283, 12.637], [4.715, 1.416, 16.182], [0.416, 2.564, 14.306], [9.679, 4.784, 15.863], [0.558, 4.169, 12.4], [9.581, 1.289, 20.182], [1.669, 6.075, 9.831], [7.017, 10.047, 19.426], [6.781, 0.382, 17.153], [0.999, 10.282, 14.129], [6.683, 8.524, 12.336], [4.33, 6.015, 13.871], [7.93, 6.088, 17.149], [7.728, 0.031, 12.949]]}, "structure_after_r2SCAN": {"cell_angstrom": [10.5, 10.5, 29.0], "elements": "O O O Si O O Si Si O O O O O O Si O O Si Si O O O Si O O Si Si Si Si O O O Si Si O O O O O O O O O Si O Si O O O O O O Si Si Si O Si O Si O Si O O Si O Si Si O O O O O O O Hf O O O Hf O O O Hf O O O O Hf Hf Hf O Hf Hf Hf O Hf Hf O Hf O Hf Hf O O O Hf Hf O O O O O Hf O O O Hf O O O Hf Hf O Hf O Hf Hf O O O O O O O O O Hf O O O O O O O O O Nd Sr Sr O O Sr O O Sr O O O Sr Nd Sr", "tags": "00101011101100111000011000001111010101111000110011001100011111110000110021212221121112122211212111211121221221111212221222212111111222112222121211111111111111111", "positions_angstrom": [[1.993, 1.491, 8.822], [4.124, 2.274, 7.425], [8.176, 2.503, 12.276], [9.264, 4.665, 5.901], [7.641, 1.287, 9.94], [5.684, 2.677, 5.394], [4.684, 9.336, 9.363], [1.658, 1.357, 14.273], [6.23, 3.557, 10.767], [8.797, 4.752, 7.456], [6.602, 4.852, 8.68], [9.741, 7.612, 15.014], [2.145, 7.383, 7.885], [10.11, 0.345, 8.578], [3.643, 1.503, 10.925], [1.694, 8.262, 15.922], [2.286, 1.089, 11.618], [0.971, 0.713, 7.815], [4.201, 2.12, 5.819], [4.209, 0.537, 5.457], [8.827, 8.846, 5.911], [5.324, 3.603, 14.074], [8.577, 0.168, 9.174], [0.707, 1.694, 6.532], [6.186, 9.282, 5.89], [2.077, 8.446, 6.653], [9.853, 7.606, 6.22], [4.667, 9.713, 6.278], [4.126, 2.934, 13.247], [6.172, 6.144, 11.079], [9.798, 8.162, 12.437], [3.623, 2.831, 9.871], [0.854, 7.152, 8.85], [9.499, 8.314, 10.852], [7.365, 2.613, 7.524], [4.721, 1.882, 12.112], [4.688, 10.034, 7.867], [3.574, 8.172, 9.713], [8.976, 5.622, 13.028], [8.886, 9.793, 10.534], [3.277, 6.869, 11.868], [10.065, 7.369, 7.847], [2.804, 2.816, 5.246], [7.881, 3.848, 8.442], [4.372, 0.099, 10.337], [7.951, 0.941, 15.773], [1.689, 9.894, 7.257], [1.978, 3.761, 7.523], [0.384, 8.183, 10.029], [4.221, 5.45, 9.69], [3.549, 8.567, 5.977], [7.71, 10.076, 7.914], [3.234, 6.625, 10.31], [9.834, 6.873, 13.512], [2.926, 2.761, 8.392], [8.186, 3.61, 5.228], [1.425, 3.113, 6.138], [8.309, 7.335, 10.389], [6.765, 7.667, 10.898], [6.08, 8.552, 9.672], [5.742, 4.957, 10.049], [8.817, 2.316, 16.118], [3.25, 1.818, 14.242], [7.643, 2.707, 10.816], [9.304, 6.249, 5.484], [7.235, 2.443, 5.902], [7.643, 9.903, 6.303], [7.726, 0.898, 5.612], [8.664, 3.545, 9.81], [3.199, 6.182, 15.715], [0.268, 4.088, 5.567], [0.856, 7.983, 5.669], [8.614, 4.92, 23.415], [2.009, 8.708, 19.158], [2.07, 3.167, 23.039], [1.241, 1.129, 15.892], [8.611, 1.42, 23.411], [0.598, 10.168, 21.654], [9.984, 8.417, 21.94], [1.983, 0.997, 19.356], [8.931, 10.39, 14.961], [0.596, 3.169, 21.652], [3.66, 8.171, 16.281], [3.375, 3.046, 18.477], [7.708, 4.671, 18.501], [3.321, 10.175, 21.456], [10.075, 8.367, 19.86], [2.07, 10.168, 23.041], [2.07, 6.666, 23.035], [7.321, 6.667, 23.043], [1.887, 4.261, 16.324], [1.742, 3.164, 19.472], [4.736, 8.42, 21.937], [0.395, 10.144, 19.241], [3.364, 8.42, 23.407], [3.533, 10.133, 19.259], [5.738, 6.839, 19.276], [4.344, 8.59, 14.583], [7.317, 3.167, 23.04], [4.523, 6.744, 17.718], [5.576, 3.097, 19.016], [8.891, 3.303, 19.232], [0.921, 1.419, 23.467], [5.267, 3.671, 17.139], [3.364, 4.917, 23.405], [9.984, 1.418, 21.94], [10.708, 9.637, 15.561], [6.173, 8.422, 23.468], [5.846, 3.167, 21.649], [10.714, 3.05, 18.143], [6.908, 1.458, 14.637], [7.222, 7.661, 18.439], [10.752, 3.037, 16.091], [3.323, 6.669, 21.451], [5.103, 4.91, 19.794], [5.849, 6.67, 21.653], [4.732, 1.417, 21.94], [0.923, 4.921, 23.465], [4.908, 8.582, 19.841], [8.572, 10.168, 21.456], [7.319, 10.168, 23.039], [9.982, 4.918, 21.94], [8.614, 8.418, 23.413], [3.592, 4.864, 17.353], [0.923, 8.415, 23.466], [0.873, 6.735, 19.341], [1.094, 6.165, 15.688], [3.171, 4.055, 12.673], [6.937, 5.745, 15.243], [7.298, 2.128, 19.162], [4.832, 1.232, 19.747], [8.571, 6.668, 21.457], [0.599, 6.667, 21.646], [6.172, 4.918, 23.464], [4.008, 9.902, 17.351], [0.893, 6.318, 13.658], [4.735, 4.918, 21.935], [6.17, 1.417, 23.466], [3.317, 3.164, 21.452], [3.363, 1.42, 23.415], [10.278, 4.917, 19.897], [8.568, 3.172, 21.455], [10.728, 6.625, 17.53], [5.85, 10.169, 21.647], [10.223, 9.962, 17.442], [2.267, 5.244, 18.969], [7.697, 3.862, 14.294], [3.009, 9.257, 12.49], [4.919, 1.354, 16.035], [0.686, 2.634, 13.991], [9.9, 4.802, 15.632], [0.933, 4.292, 12.171], [9.873, 1.337, 19.875], [1.668, 6.073, 9.829], [7.245, 10.139, 19.219], [7.078, 0.34, 16.958], [1.275, 10.327, 13.854], [6.59, 8.44, 12.26], [4.911, 6.166, 13.658], [8.296, 6.348, 16.845], [7.602, 0.048, 12.796]]}, "notes_on_the_results": {"known_limit": "Where our DFT code holds a lanthanide's 4f shell in the core, it uses pslibrary's PAW files with an added f projector. That projector was set by agreement with VASP, so a repeat in VASP isn't wholly independent. "}, "run_times": ["melt and quench of 2 cells with the learned potential PET-MAD, 64 runs (161 atoms): 1,930 to 5,712 s each on 4 vCPUs (AMD EPYC, Intel Xeon).", "r²SCAN relaxation in our DFT code, 128 runs (161 atoms): 146 to 1,354 s each on 16 vCPUs (AMD EPYC, Intel Xeon).", "HSE06 single point in our DFT code, 4 runs (161 atoms): 535 to 1,103 s each on 16 vCPUs (AMD EPYC, Intel Xeon)."]}